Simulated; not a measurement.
{"formula": "BaAu2Ga6", "space_group": "P4/mmm", "property": "plasma frequency and Fermi velocity", "method": {"name": "r²SCAN", "program": "The DFT code and BoltzTraP2 26.3.1", "known_error": "In our tests on 28 metals, its plasma frequencies missed the measured ones by 13% in the median and were mostly too high, most of all in the magnets Fe and FeSn, at 1.7 and 2.6 times the measured."}, "notes": ["BoltzTraP2 interpolated the bands from 1785 irreducible k-points. The sums over the Fermi surface are at 300 K, without spin–orbit coupling. The plasma frequency is Drude's, unscreened. All electrons are taken to have one mean free path λ, which isn't calculated. Correlations that make electrons heavier are left out."], "structure": {"cell": {"a": 4.822, "c": 8.044}, "sites": [["Ba", "1a", 0, 0, 0], ["Au", "2h", 0.5, 0.5, 0.1718], ["Ga", "1b", 0, 0, 0.5], ["Ga", "1d", 0.5, 0.5, 0.5], ["Ga", "4i", 0, 0.5, 0.3211]], "relaxed_in": "r²SCAN", "starting_structure": "a calculated one from the Alexandria database"}, "values": {"plasma_frequency_eV": 5.92, "rms_fermi_velocity_1e5_m_per_s": 9.89, "resistivity_times_mean_free_path_1e-16_ohm_m2": 14.8, "lowest_plasma_frequency_eV": 3.78, "highest_plasma_frequency_eV": 6.73, "resistivity_times_mean_free_path_along_best_axis_1e-16_ohm_m2": 12.0, "resistivity_times_mean_free_path_along_worst_axis_1e-16_ohm_m2": 27.8}, "ground_state": {"method": "r²SCAN", "program": "dft", "energy_above_hull_meV_per_atom": 117, "magnetic_order": "none"}, "notes_on_the_results": {"notes": ["The plasma frequency is 6.73 eV in the ab plane and 3.78 along c, with a root mean square of 5.92. On their own k-mesh, these sums have 0.28 states per eV and atom at the Fermi level.", "The resistivity times λ is 12.0 × 10⁻¹⁶ Ω m² in the ab plane and 27.8 along c, with a harmonic mean of 14.8."]}, "run_times": {"this_property": ["r²SCAN single point with band energies (9 atoms, 256 k-points, bands at 50 k-points): 29 s on 4 vCPUs (Intel Xeon).", "r²SCAN single point with band energies, 8 runs (9 atoms, 256 k-points): from 11 s (bands at 126 k-points) to 38 s (bands at 1,785 k-points) on 16 vCPUs, summing to 2.4 min.", "BoltzTraP2, band interpolation and Boltzmann transport, 5 runs (9 atoms, 6 bands): from 15 s (50 irreducible k-points) to 47 s (1,785 irreducible k-points) on 4 vCPUs (AMD EPYC), summing to 2.1 min.", "Together these used 48 vCPU-minutes."]}}